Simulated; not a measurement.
{"formula": "Ag2Te2O7", "space_group": "Imma", "property": "plasma frequency and Fermi velocity", "method": {"name": "r²SCAN", "program": "The DFT code and BoltzTraP2 26.3.1", "known_error": "In our tests on 28 metals, its plasma frequencies missed the measured ones by 13% in the median and were mostly too high, most of all in the magnets Fe and FeSn, at 1.7 and 2.6 times the measured."}, "notes": ["BoltzTraP2 interpolated the bands from 320 irreducible k-points. The sums over the Fermi surface are at 300 K, without spin–orbit coupling. The plasma frequency is Drude's, unscreened. All electrons are taken to have one mean free path λ, which isn't calculated. Correlations that make electrons heavier are left out.", "The remaining notes are on the crystal's structure and ground state.", "r²SCAN puts Cu's and Ag's filled d levels too high, so such a compound's gap is typically 0.8 to 1.5 eV too narrow, and can close."], "caution": "Some of these results are doubtful; see the notes after them.", "values": {"plasma_frequency_eV": 0.55, "rms_fermi_velocity_1e5_m_per_s": 1.34, "resistivity_times_mean_free_path_1e-16_ohm_m2": 304, "lowest_plasma_frequency_eV": 0.48, "highest_plasma_frequency_eV": 0.62, "resistivity_times_mean_free_path_along_best_axis_1e-16_ohm_m2": 227, "resistivity_times_mean_free_path_along_worst_axis_1e-16_ohm_m2": 448}, "structure": {"cell": {"a": 7.299, "b": 10.229, "c": 7.578}, "sites": [["Ag", "4a", 0, 0, 0], ["Ag", "4c", 0.25, 0.25, 0.25], ["Te", "4b", 0, 0, 0.5], ["Te", "4d", 0.25, 0.25, 0.75], ["O", "4e", 0, 0.25, 0.8394], ["O", "8h", 0, 0.0837, 0.2826], ["O", "16j", 0.2023, 0.1205, 0.5731]], "relaxed_in": "r²SCAN", "starting_structure": "a calculated one from the Materials Project"}, "ground_state": {"method": "r²SCAN", "program": "dft", "energy_above_hull_meV_per_atom": 0, "magnetic_order": "none"}, "notes_on_the_results": {"notes": ["The plasma frequency is 0.62 eV along b, 0.53 along a and 0.48 along c, with a root mean square of 0.55.", "The resistivity times λ is 227 × 10⁻¹⁶ Ω m² along b, 309 along a and 448 along c, with a harmonic mean of 304.", "In this method it has few carriers, whose number rests on a slight overlap of the bands, so these figures are only rough.", "The remaining notes are on the crystal's structure and ground state.", "Spin–orbit coupling takes the ground state's density of states at the Fermi level from 0.09 to 0.04 per eV per atom."]}, "run_times": {"this_property": ["r²SCAN single point with band energies, 5 runs (22 atoms, 192 k-points): from 14 s (bands at 54 k-points) to 35 s (bands at 320 k-points) on 16 vCPUs, summing to 2.0 min.", "BoltzTraP2, band interpolation and Boltzmann transport, 3 runs (22 atoms, 5 bands): from 3 s (54 irreducible k-points) to 3 s (320 irreducible k-points) on 4 vCPUs (AMD EPYC), summing to 9 s.", "Together these used 33 vCPU-minutes."]}}